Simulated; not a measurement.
{"formula": "Ir4Ag2B3", "space_group": "Amm2", "property": "optical response and colour of a metal", "method": {"name": "r²SCAN", "program": "dft", "known_error": "In our tests on 21 metals, its reflectance near 633 nm missed the measured one by 4 percentage points in the median, but by 19 to 28 in copper, TiN and AuAl₂, and in an earlier test by 38 in VN."}, "notes": ["The spectrum is that of independent particles, without local fields or spin–orbit coupling. The free electrons' damping isn't calculated, but taken as 0.1 eV. The transitions between bands are smeared by 0.1 eV, and their lifetimes, which would smooth peaks and dips, are left out.", "A reflectance is a flat surface's at normal incidence, and the colour is that of its mirror reflection in daylight. They and ε are means over polarisations. The film is free-standing and has that mean ε, and the sunlight is AM1.5G. The sphere is far smaller than the wavelength, and a value for a range is a mean over photon energy. The dip is the lowest clear local minimum from 390 to 750 nm, and its place is only rough.", "r²SCAN puts the filled d bands of Ag too high, so any transitions from them begin too low, in a true metal by some tenths of an eV.", "The lowest plasmon is taken as the first energy at which ε₁ rises through zero with an ε₂ under 2, or under 5 if that zero is sharp. The strongest peak of energy loss can lie far higher. Over 8 eV ε₁ often grazes zero, so the plasmon can be many eV wide, and another zero could have counted. Its energy hasn't been tested against measurement."], "values": {"unscreened_plasma_energy_of_free_electrons_eV": 5.35, "least_unscreened_plasma_energy_over_polarisations_eV": 2.9, "polarisation_of_plasmon_and_onset": "along b", "lowest_plasmon_eV": 23.87, "interband_onset_eV": null, "reflectance_percent": {"450 nm": 45, "550 nm": 43, "633 nm": 47, "650 nm": 47}, "permittivity_at_633_nm": {"ε1": 1.5, "ε2": 15}, "dip_in_reflectance": {"wavelength_nm": 550, "reflectance_percent": 43}, "interband_ε2": {"0.5 eV": 31, "0.75 eV": 35, "1 eV": 28, "1.25 eV": 21, "1.5 eV": 17, "2 eV": 14, "3 eV": 17, "5 eV": 9.0}, "colour_CIELAB": {"L*": 72, "a*": 2, "b*": -2, "C*": 3}, "sunlight_absorbed_by_an_opaque_piece_percent": 44, "daylight_through_a_10_nm_film_percent": 31, "width_of_hyperbolic_range_eV": 0.0, "absorption_of_a_small_sphere_in_water_um2_per_um3": {"400 to 700 nm": 14, "700 to 1350 nm": 7.1}, "mean_interband_ε2_from_800_to_2500_nm": 27}, "structure": {"cell": {"a": 2.811, "b": 2.836, "c": 28.235}, "sites": [["Ir", "2a", 0, 0, 0], ["Ir", "2a", 0, 0, 0.4109], ["Ir", "2b", 0.5, 0, 0.0908], ["Ir", "2b", 0.5, 0, 0.682], ["Ag", "2a", 0, 0, 0.2593], ["Ag", "2b", 0.5, 0, 0.8342], ["B", "2a", 0, 0, 0.1531], ["B", "2a", 0, 0, 0.5554], ["B", "2b", 0.5, 0, 0.9419]], "relaxed_in": "r²SCAN", "starting_structure": "a calculated one, made by putting other elements into a structure from the Materials Project or the Crystallography Open Database and relaxing it with the learned potential PET-OMat"}, "ground_state": {"method": "r²SCAN", "program": "dft", "energy_above_hull_meV_per_atom": 21, "magnetic_order": "none"}, "notes_on_the_results": {"notes": ["The free electrons' plasma energy is 5.35 eV (6.1 along a, 6.4 along b and 2.9 along c). The plasmon is given for light polarised along b, where the crystal conducts best. That polarisation's ε₁ first rises through zero at 1.85 eV, but with an ε₂ of 14 that is too damped to count as a plasmon. The lowest zero that is sharp, or has little loss, is the plasmon at 23.87 eV.", "Up to 8 eV, the mean ε₂ of the transitions between bands has local peaks of 36 at 0.7 eV and 17 at 3.0 eV. For light polarised along b, the ε₂ of the transitions between bands is already over 1 at 0.3 eV, the lowest energy that is looked at, so no onset is given. A clear window, in which it stays under 1 just above the plasmon, is looked for only where the plasmon lies under 5 eV.", "At 633 nm, depending on the polarisation, it reflects 43% along a, 47% along b and 50% along c, a contrast of 7 points.", "The absorption of a small sphere of it in water has no strong, clear peak between 0.5 and 5 eV, but rises to 52 μm² per μm³ by 5 eV. The sphere's plasmon needs ε₁ near −3.5 and a small ε₂.", "From 3.17 eV to 4.36 eV, ε₁ is negative for one polarisation and positive for another, and that is the widest of several such stretches. But to count as hyperbolic it has to be larger in size than ε₂ in both, and no such range is 0.05 eV wide. Within that stretch it comes nearest at 3.34 eV, where ε is 1.5 + 16i along a, −2.7 + 16i along b and 2.2 + 13i along c."]}, "run_times": {"this_property": ["r²SCAN single point with independent-particle optics (9 atoms, 512 k-points, 57 empty bands, k·p interpolation between the k-points): 52 min on 4 vCPUs (AMD EPYC)."]}}